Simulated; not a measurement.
{"formula": "KVCl5", "space_group": "Imm2", "property": "electric field gradients and quadrupole couplings", "method": {"name": "r²SCAN+U+rVV10 (U = 1 eV on V)", "program": "dft", "known_error": "In our tests on 74 crystals, none a known magnet or with a U, 83 quadrupole couplings lay typically 10% from the measured ones, but small ones can be far off, and in four salts with nearly degenerate d orbitals Fe's Mössbauer splittings were mostly 1.6 to 3 times too large."}, "notes": ["The gradients are for atoms at rest. Vzz is the tensor's principal value of largest size. A coupling is the size of eQVzz/h, for the isotope's tabulated quadrupole moment Q (Stone, IAEA, INDC(NDS)-0833, 2021). A site's number counts its element's sites in the structure's order.", "The gradients are those of the magnetic state, whose order, uneven filling of the orbitals or slight distortion can give a site a gradient or an asymmetry that the structure's symmetry forbids. Where it makes a site's atoms differ, the largest is given. An NQR line leaves out the hyperfine field of that order, which would split it.", "The remaining notes are on the crystal's structure and ground state.", "In our tests on five chlorides and bromides, the gap in r²SCAN with a U was up to 1.5 eV too narrow.", "r²SCAN+U+rVV10 can choose the wrong magnetic order, or give one to a crystal that really has none.", "A U can give moments to a compound with one d electron that really has none, as it does the metal SrVO₃, and VO₂, whose ions really pair."], "caution": "Some of these results are doubtful; see the notes after them.", "values": {"sites": {"K": {"Vzz_1e21_V_per_m2": -1.15, "asymmetry": 0.56, "isotope": "39K", "quadrupole_coupling_size_MHz": 1.68, "highest_NQR_line_MHz": 0.884}, "V": {"Vzz_1e21_V_per_m2": 8.12, "asymmetry": 0.76, "isotope": "51V", "quadrupole_coupling_size_MHz": 10.2, "highest_NQR_line_MHz": 2.05}, "Cl1": {"Vzz_1e21_V_per_m2": 12.4, "asymmetry": 0.99, "isotope": "35Cl", "quadrupole_coupling_size_MHz": 24.6, "highest_NQR_line_MHz": 14.1}, "Cl2": {"Vzz_1e21_V_per_m2": 10.4, "asymmetry": 0.05, "Vzz_axis": "along a (towards a neighbouring V)", "isotope": "35Cl", "quadrupole_coupling_size_MHz": 20.5, "highest_NQR_line_MHz": 10.3}, "Cl3": {"Vzz_1e21_V_per_m2": 12.3, "asymmetry": 0.61, "Vzz_axis": "towards a neighbouring V", "isotope": "35Cl", "quadrupole_coupling_size_MHz": 24.3, "highest_NQR_line_MHz": 12.9}}}, "structure": {"cell": {"a": 7.829, "b": 10.049, "c": 5.694}, "sites": [["K", "2a", 0, 0, 0], ["V", "2b", 0, 0.5, 0.0041], ["Cl", "2b", 0, 0.5, 0.6214], ["Cl", "4c", 0.2056, 0, 0.5098], ["Cl", "4d", 0, 0.2977, 0.1547]], "relaxed_in": "r²SCAN+U+rVV10 (U = 1 eV on V)", "starting_structure": "a calculated one from the Alexandria database"}, "ground_state": {"method": "r²SCAN+U+rVV10", "program": "dft", "energy_above_hull_meV_per_atom": 96, "magnetic_order": "ferromagnetic", "kind_of_order_is_decided_in_this_method": false}, "notes_on_the_results": {"notes": ["By Löwdin's projections, Cl1's p orbital along the axis of Vzz holds 1.63 electrons, and the two across it 1.88 each on average; Cl2's p orbital along the axis of Vzz holds 1.71 electrons, and the two across it 1.91 each on average; Cl3's p orbital along the axis of Vzz holds 1.65 electrons, and the two across it 1.87 each on average. These counts move charge from anions to cations, so they compare only between sites with like neighbours, and to about 0.03 electron. In our tests such counts followed large changes of a gradient, but not always those of about 10%.", "Where the asymmetry is near 1, Vzz's sign and axis say little.", "The remaining notes are on the crystal's structure and ground state.", "The crystal's relaxation moved far from the starting structure.", "The magnetic order is undecided, since the lowest states are too close to rank with confidence.", "The gap depends on the order: in r²SCAN+U+rVV10 and on the same k-points, another state, with opposed spins and no net moment, has a gap that is 0.06 eV wider.", "The electrons with a U may settle in several states, and this is the lowest that a search found in this cell."]}, "run_times": {"this_property": ["r²SCAN+U+rVV10 single point with electric field gradients (7 atoms, 192 k-points, spin-polarised): 49 s on 4 vCPUs (AMD EPYC).", "r²SCAN+U+rVV10 single point (7 atoms, 192 k-points, spin-polarised): 2.2 min on 4 vCPUs (Intel Xeon).", "Together these used 12 vCPU-minutes."]}}